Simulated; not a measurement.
{"series": "Responses to fields and strains: AlN with 4 B on cation sites, in a cell of 48 formula units, as a film", "what_changes": "the strain", "about": "These values are gathered from the members' own records, and the series may have further members that aren't given here. A pair of members is compared in the methods that have both. The methods disagree on it if two put it in opposite orders, each by more than any stated margin, and it's otherwise too close to tell if one is within that margin. Signs are counted likewise. A percentage is null where the mean size is within the margin. Agreement between methods doesn't show that they're right.", "quantities": [{"quantity": "the wurtzite phase's static permittivity along c", "methods_and_checks": ["DFT, for one domain at 0 K, from structures that the learned potential PET-MAD proposed. Each functional has its own relaxations. Against measurements, the static permittivity of stress-free cells in r²SCAN+rVV10 had errors of −35 to +15% (9 values) in AlN and its alloys."], "members": [{"member": "-3%", "r²SCAN+rVV10": 9.33, "r²SCAN": 9.4, "PBEsol": 9.74, "LDA": 9.45}, {"member": "-2%", "r²SCAN+rVV10": 9.4, "r²SCAN": 9.46, "PBEsol": 9.87, "LDA": 9.57}, {"member": "-1%", "r²SCAN+rVV10": 9.49, "r²SCAN": 9.54, "PBEsol": 10.01, "LDA": 9.72}, {"member": "0%", "r²SCAN+rVV10": 9.61, "r²SCAN": 9.65, "PBEsol": 10.18, "LDA": 9.89}, {"member": "1%", "r²SCAN+rVV10": 9.76, "r²SCAN": 9.78, "PBEsol": 10.38, "LDA": 10.08}, {"member": "2%", "r²SCAN+rVV10": 9.93, "r²SCAN": 9.95, "PBEsol": 10.61, "LDA": 10.31}, {"member": "3%", "r²SCAN+rVV10": 10.14, "r²SCAN": 10.15, "PBEsol": 10.89, "LDA": 10.59}], "agreement": {"margin": 0.05, "all methods": {"on_each_member's_sign": {"agree": 7, "disagree": 0}, "on_each_pair's_order": {"agree": 21, "disagree": 0}}, "r²SCAN against r²SCAN+rVV10": {"on_each_member's_sign": {"agree": 7, "disagree": 0}, "on_each_pair's_order": {"agree": 21, "disagree": 0}, "mean_difference": 0.0386, "mean_absolute_difference_as_percent_of_the_mean_size": 0.4, "mean_absolute_difference_in_changes_between_members_as_percent_of_their_mean_size": 7.7}, "PBEsol against r²SCAN+rVV10": {"on_each_member's_sign": {"agree": 7, "disagree": 0}, "on_each_pair's_order": {"agree": 21, "disagree": 0}, "mean_difference": 0.574, "mean_absolute_difference_as_percent_of_the_mean_size": 5.9, "mean_absolute_difference_in_changes_between_members_as_percent_of_their_mean_size": 41.0}, "LDA against r²SCAN+rVV10": {"on_each_member's_sign": {"agree": 7, "disagree": 0}, "on_each_pair's_order": {"agree": 21, "disagree": 0}, "mean_difference": 0.279, "mean_absolute_difference_as_percent_of_the_mean_size": 2.9, "mean_absolute_difference_in_changes_between_members_as_percent_of_their_mean_size": 39.9}}}, {"quantity": "the wurtzite phase's e33, in C/m²", "methods_and_checks": ["DFT, for one domain at 0 K, from structures that the learned potential PET-MAD proposed. Each functional has its own relaxations. Against measurements, the constants e of stress-free cells in r²SCAN+rVV10 had errors of −13 to +24% (14 values) in AlN and its alloys."], "members": [{"member": "-3%", "r²SCAN+rVV10": 0.7, "r²SCAN": 0.63, "PBEsol": 0.88, "LDA": 0.95}, {"member": "-2%", "r²SCAN+rVV10": 0.93, "r²SCAN": 0.87, "PBEsol": 1.08, "LDA": 1.15}, {"member": "-1%", "r²SCAN+rVV10": 1.16, "r²SCAN": 1.1, "PBEsol": 1.29, "LDA": 1.36}, {"member": "0%", "r²SCAN+rVV10": 1.39, "r²SCAN": 1.34, "PBEsol": 1.51, "LDA": 1.58}, {"member": "1%", "r²SCAN+rVV10": 1.63, "r²SCAN": 1.57, "PBEsol": 1.75, "LDA": 1.81}, {"member": "2%", "r²SCAN+rVV10": 1.88, "r²SCAN": 1.82, "PBEsol": 2.0, "LDA": 2.07}, {"member": "3%", "r²SCAN+rVV10": 2.15, "r²SCAN": 2.09, "PBEsol": 2.28, "LDA": 2.35}], "agreement": {"margin": 0.015, "all methods": {"on_each_member's_sign": {"agree": 7, "disagree": 0}, "on_each_pair's_order": {"agree": 21, "disagree": 0}}, "r²SCAN against r²SCAN+rVV10": {"on_each_member's_sign": {"agree": 7, "disagree": 0}, "on_each_pair's_order": {"agree": 21, "disagree": 0}, "mean_difference": -0.06, "mean_absolute_difference_as_percent_of_the_mean_size": 4.3, "mean_absolute_difference_in_changes_between_members_as_percent_of_their_mean_size": 0.9}, "PBEsol against r²SCAN+rVV10": {"on_each_member's_sign": {"agree": 7, "disagree": 0}, "on_each_pair's_order": {"agree": 21, "disagree": 0}, "mean_difference": 0.136, "mean_absolute_difference_as_percent_of_the_mean_size": 9.7, "mean_absolute_difference_in_changes_between_members_as_percent_of_their_mean_size": 3.7}, "LDA against r²SCAN+rVV10": {"on_each_member's_sign": {"agree": 7, "disagree": 0}, "on_each_pair's_order": {"agree": 21, "disagree": 0}, "mean_difference": 0.204, "mean_absolute_difference_as_percent_of_the_mean_size": 14.5, "mean_absolute_difference_in_changes_between_members_as_percent_of_their_mean_size": 4.2}}}, {"quantity": "the wurtzite phase's d33 with its plane clamped, in pm/V", "methods_and_checks": ["DFT, for one domain at 0 K, from structures that the learned potential PET-MAD proposed. Each functional has its own relaxations. Against measurements, the constants d of stress-free cells in r²SCAN+rVV10 had errors of −22 to +28% (9 values) in AlN and its alloys."], "members": [{"member": "-3%", "r²SCAN+rVV10": 1.48, "r²SCAN": 1.35, "PBEsol": 1.96, "LDA": 2.03}, {"member": "-2%", "r²SCAN+rVV10": 2.08, "r²SCAN": 1.96, "PBEsol": 2.56, "LDA": 2.61}, {"member": "-1%", "r²SCAN+rVV10": 2.74, "r²SCAN": 2.62, "PBEsol": 3.27, "LDA": 3.29}, {"member": "0%", "r²SCAN+rVV10": 3.51, "r²SCAN": 3.38, "PBEsol": 4.12, "LDA": 4.11}, {"member": "1%", "r²SCAN+rVV10": 4.42, "r²SCAN": 4.28, "PBEsol": 5.15, "LDA": 5.11}, {"member": "2%", "r²SCAN+rVV10": 5.55, "r²SCAN": 5.38, "PBEsol": 6.46, "LDA": 6.4}, {"member": "3%", "r²SCAN+rVV10": 7.0, "r²SCAN": 6.78, "PBEsol": 8.21, "LDA": 8.11}], "agreement": {"margin": 0.05, "all methods": {"on_each_member's_sign": {"agree": 7, "disagree": 0}, "on_each_pair's_order": {"agree": 21, "disagree": 0}}, "r²SCAN against r²SCAN+rVV10": {"on_each_member's_sign": {"agree": 7, "disagree": 0}, "on_each_pair's_order": {"agree": 21, "disagree": 0}, "mean_difference": -0.147, "mean_absolute_difference_as_percent_of_the_mean_size": 3.8, "mean_absolute_difference_in_changes_between_members_as_percent_of_their_mean_size": 1.6}, "PBEsol against r²SCAN+rVV10": {"on_each_member's_sign": {"agree": 7, "disagree": 0}, "on_each_pair's_order": {"agree": 21, "disagree": 0}, "mean_difference": 0.707, "mean_absolute_difference_as_percent_of_the_mean_size": 18.5, "mean_absolute_difference_in_changes_between_members_as_percent_of_their_mean_size": 12.9}, "LDA against r²SCAN+rVV10": {"on_each_member's_sign": {"agree": 7, "disagree": 0}, "on_each_pair's_order": {"agree": 21, "disagree": 0}, "mean_difference": 0.697, "mean_absolute_difference_as_percent_of_the_mean_size": 18.2, "mean_absolute_difference_in_changes_between_members_as_percent_of_their_mean_size": 9.8}}}, {"quantity": "the wurtzite phase's thickness coupling kt², in %", "methods_and_checks": ["DFT, for one domain at 0 K, from structures that the learned potential PET-MAD proposed. Each functional has its own relaxations. Against measurements, the coupling of stress-free cells in r²SCAN+rVV10 had errors of −4 to +94% (7 values) in AlN and its alloys."], "members": [{"member": "-3%", "r²SCAN+rVV10": 1.2, "r²SCAN": 1.0, "PBEsol": 1.9, "LDA": 2.3}, {"member": "-2%", "r²SCAN+rVV10": 2.3, "r²SCAN": 2.0, "PBEsol": 3.1, "LDA": 3.4}, {"member": "-1%", "r²SCAN+rVV10": 3.6, "r²SCAN": 3.3, "PBEsol": 4.5, "LDA": 4.9}, {"member": "0%", "r²SCAN+rVV10": 5.4, "r²SCAN": 5.0, "PBEsol": 6.5, "LDA": 6.9}, {"member": "1%", "r²SCAN+rVV10": 7.7, "r²SCAN": 7.2, "PBEsol": 8.9, "LDA": 9.4}, {"member": "2%", "r²SCAN+rVV10": 10.6, "r²SCAN": 10.0, "PBEsol": 12.1, "LDA": 12.7}, {"member": "3%", "r²SCAN+rVV10": 14.3, "r²SCAN": 13.6, "PBEsol": 16.3, "LDA": 16.9}], "agreement": {"margin": 0.15, "all methods": {"on_each_member's_sign": {"agree": 7, "disagree": 0}, "on_each_pair's_order": {"agree": 21, "disagree": 0}}, "r²SCAN against r²SCAN+rVV10": {"on_each_member's_sign": {"agree": 7, "disagree": 0}, "on_each_pair's_order": {"agree": 21, "disagree": 0}, "mean_difference": -0.429, "mean_absolute_difference_as_percent_of_the_mean_size": 6.7, "mean_absolute_difference_in_changes_between_members_as_percent_of_their_mean_size": 3.8}, "PBEsol against r²SCAN+rVV10": {"on_each_member's_sign": {"agree": 7, "disagree": 0}, "on_each_pair's_order": {"agree": 21, "disagree": 0}, "mean_difference": 1.17, "mean_absolute_difference_as_percent_of_the_mean_size": 18.2, "mean_absolute_difference_in_changes_between_members_as_percent_of_their_mean_size": 9.3}, "LDA against r²SCAN+rVV10": {"on_each_member's_sign": {"agree": 7, "disagree": 0}, "on_each_pair's_order": {"agree": 21, "disagree": 0}, "mean_difference": 1.63, "mean_absolute_difference_as_percent_of_the_mean_size": 25.3, "mean_absolute_difference_in_changes_between_members_as_percent_of_their_mean_size": 11.5}}}, {"quantity": "the wurtzite phase's C33, in GPa", "methods_and_checks": ["DFT, for one domain at 0 K, from structures that the learned potential PET-MAD proposed. Each functional has its own relaxations. Against measurements, the stiffness of stress-free cells in r²SCAN+rVV10 had errors of −16 to +14% (19 values) in AlN and its alloys."], "members": [{"member": "-3%", "r²SCAN+rVV10": 473.0, "r²SCAN": 468.0, "PBEsol": 448.0, "LDA": 471.0}, {"member": "-2%", "r²SCAN+rVV10": 448.0, "r²SCAN": 445.0, "PBEsol": 421.0, "LDA": 443.0}, {"member": "-1%", "r²SCAN+rVV10": 423.0, "r²SCAN": 420.0, "PBEsol": 395.0, "LDA": 414.0}, {"member": "0%", "r²SCAN+rVV10": 396.0, "r²SCAN": 394.0, "PBEsol": 367.0, "LDA": 385.0}, {"member": "1%", "r²SCAN+rVV10": 368.0, "r²SCAN": 367.0, "PBEsol": 339.0, "LDA": 355.0}, {"member": "2%", "r²SCAN+rVV10": 338.0, "r²SCAN": 339.0, "PBEsol": 310.0, "LDA": 323.0}, {"member": "3%", "r²SCAN+rVV10": 307.0, "r²SCAN": 308.0, "PBEsol": 278.0, "LDA": 290.0}], "agreement": {"margin": 1.5, "all methods": {"on_each_member's_sign": {"agree": 7, "disagree": 0}, "on_each_pair's_order": {"agree": 21, "disagree": 0}}, "r²SCAN against r²SCAN+rVV10": {"on_each_member's_sign": {"agree": 7, "disagree": 0}, "on_each_pair's_order": {"agree": 21, "disagree": 0}, "mean_difference": -1.71, "mean_absolute_difference_as_percent_of_the_mean_size": 0.6, "mean_absolute_difference_in_changes_between_members_as_percent_of_their_mean_size": 3.6}, "PBEsol against r²SCAN+rVV10": {"on_each_member's_sign": {"agree": 7, "disagree": 0}, "on_each_pair's_order": {"agree": 21, "disagree": 0}, "mean_difference": -27.9, "mean_absolute_difference_as_percent_of_the_mean_size": 7.1, "mean_absolute_difference_in_changes_between_members_as_percent_of_their_mean_size": 2.2}, "LDA against r²SCAN+rVV10": {"on_each_member's_sign": {"agree": 7, "disagree": 0}, "on_each_pair's_order": {"agree": 21, "disagree": 0}, "mean_difference": -10.3, "mean_absolute_difference_as_percent_of_the_mean_size": 2.6, "mean_absolute_difference_in_changes_between_members_as_percent_of_their_mean_size": 8.9}}}]}